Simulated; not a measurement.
{"formula": "MoSeS", "space_group": "P-3m1", "property": "electronic permittivity and Born charges", "method": {"name": "HSE06 perturbation theory, with the ions held, on the structure from r²SCAN+rVV10", "program": "dft", "known_error": "In our tests of HSE06 on 19 crystals without moments, the electronic permittivity was typically 2% from the measured one, and at worst 35% too low."}, "notes": ["Those differ slightly, which adds to the error of any difference between the runs, and can by itself fail a check.", "The indices and the reflectance, at normal incidence, hold well below the gap and above the vibrations, and the polarisability is by Clausius and Mossotti's relation. A single permittivity is a mean over directions, and the single index and the reflectance follow from the mean electronic permittivity. The principal indices are listed lowest first, and the birefringence is their spread.", "Tensors have x along a and y in the plane of a and b, and a Born tensor is that of the atom at its site's listed position, with a row for each direction of the field.", "The structure's stability wasn't tested in HSE06."], "caution": "Some of these results are doubtful; see the notes after them.", "values": {"electronic_permittivity": 12.0, "refractive_index": 3.46, "principal_refractive_indices": [2.428, 3.874, 3.874], "birefringence": 1.446, "reflectance_below_the_gap": 0.304, "electronic_polarisability_Å3_per_formula_unit": 10.9, "electronic_permittivity_tensor": [[15.0, 0, 0], [0, 15.0, 0], [0, 0, 5.89]], "born_charges_e": [{"site": "Mo", "mean": -1.13, "tensor": [[-1.41, 0, 0], [0, -1.41, 0], [0, 0, -0.57]]}, {"site": "Se", "mean": 0.75, "tensor": [[0.96, 0, 0], [0, 0.96, 0], [0, 0, 0.31]]}, {"site": "S", "mean": 0.39, "tensor": [[0.45, 0, 0], [0, 0.45, 0], [0, 0, 0.26]]}]}, "structure": {"cell": {"a": 3.238, "c": 12.775}, "sites": [["Mo", "2d", "1/3", "2/3", 0.2401], ["Se", "2d", "1/3", "2/3", 0.6276], ["S", "2d", "1/3", "2/3", 0.8791]], "relaxed_in": "r²SCAN+rVV10", "starting_structure": "a calculated one from the Open Quantum Materials Database"}, "ground_state": {"method": "r²SCAN+rVV10", "program": "dft", "energy_above_hull_meV_per_atom": 10, "magnetic_order": "none"}, "notes_on_the_results": {"notes": ["Where the gap without exact exchange is narrow or closed, as it is here, HSE06's electronic permittivity can be far off.", "The remaining notes are on the crystal's structure and ground state.", "At its size, the gap in r²SCAN+rVV10 is typically 20 to 40% too narrow, by our tests, and can be under half the real one."]}, "run_times": {"this_property": ["HSE06 single point (6 atoms, 36 k-points): 6 s on 16 vCPUs (AMD EPYC).", "HSE06 DFPT permittivity and Born charges with their ground state (6 atoms, 36 k-points): 1.9 min on 16 vCPUs (AMD EPYC).", "HSE06 DFPT permittivity and Born charges with their ground state (6 atoms, 225 k-points): 6.7 min on 32 vCPUs (AMD EPYC).", "r²SCAN DFPT permittivity and Born charges with their ground state (6 atoms, 36 k-points): 14 s on 4 vCPUs (AMD EPYC).", "r²SCAN DFPT permittivity and Born charges with their ground state (6 atoms, 225 k-points, further k-points of its own for the field's response): 11 s on 16 vCPUs (AMD EPYC).", "Together these used 4.2 vCPU-hours."]}}